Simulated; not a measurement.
{"formula": "Mg2Al", "space_group": "C2/m", "property": "optical response and colour of a metal", "method": {"name": "r²SCAN", "program": "dft", "known_error": "In our tests on 21 metals, its reflectance near 633 nm missed the measured one by 4 percentage points in the median, but by 19 to 28 in copper, TiN and AuAl₂, and in an earlier test by 38 in VN."}, "notes": ["The spectrum is that of independent particles, without local fields or spin–orbit coupling. The free electrons' damping isn't calculated, but taken as 0.1 eV. The transitions between bands are smeared by 0.1 eV, and their lifetimes, which would smooth peaks and dips, are left out.", "A reflectance is a flat surface's at normal incidence, and the colour is that of its mirror reflection in daylight. They and ε are means over polarisations. The film is free-standing and has that mean ε, and the sunlight is AM1.5G. The sphere is far smaller than the wavelength, and a value for a range is a mean over photon energy.", "The lowest plasmon is taken as the first energy at which ε₁ rises through zero with an ε₂ under 2, or under 5 if that zero is sharp. The strongest peak of energy loss can lie far higher. Over 8 eV ε₁ often grazes zero, so the plasmon can be many eV wide, and another zero could have counted. Its energy hasn't been tested against measurement."], "structure": {"cell": {"a": 10.221, "b": 3.076, "c": 8.55, "beta": 115.07}, "sites": [["Mg", "4i", 0.0045, 0, 0.2281], ["Mg", "4i", 0.3346, 0, 0.4079], ["Al", "4i", 0.3214, 0, 0.9193]], "relaxed_in": "r²SCAN", "starting_structure": "a calculated one from the Alexandria database"}, "values": {"unscreened_plasma_energy_of_free_electrons_eV": 7.9, "least_unscreened_plasma_energy_over_polarisations_eV": 7.54, "polarisation_of_plasmon_and_onset": "none, as they are those of the mean ε", "lowest_plasmon_eV": 12.46, "interband_onset_eV": null, "reflectance_percent": {"450 nm": 90, "550 nm": 89, "633 nm": 89, "650 nm": 89}, "permittivity_at_633_nm": {"ε1": -36, "ε2": 15}, "interband_ε2": {"0.5 eV": 162, "0.75 eV": 109, "1 eV": 64, "1.25 eV": 34, "1.5 eV": 29, "2 eV": 13, "3 eV": 3.8, "5 eV": 0.85}, "plasmonic_quality_−ε1/ε2_at_633_nm": 2.4, "colour_CIELAB": {"L*": 96, "a*": 0, "b*": 0, "C*": 0}, "sunlight_absorbed_by_an_opaque_piece_percent": 11, "daylight_through_a_10_nm_film_percent": 17, "width_of_hyperbolic_range_eV": 0.0, "absorption_of_a_small_sphere_in_water_um2_per_um3": {"400 to 700 nm": 4.2, "700 to 1350 nm": 1.2}, "mean_interband_ε2_from_800_to_2500_nm": 73}, "ground_state": {"method": "r²SCAN", "program": "dft", "energy_above_hull_meV_per_atom": 53, "magnetic_order": "none"}, "notes_on_the_results": {"notes": ["The free electrons' plasma energy is 7.90 eV (8.2 along b, 7.9 at 9° from c and 7.5 nearly perpendicular to the bc plane). With the transitions between bands, the lowest plasmon lies at 12.46 eV, where the mean ε₁ rises through zero and ε₂, with the free electrons' part, is 0.06.", "The mean ε₂ of the transitions between bands is already over 1 at 0.3 eV, the lowest energy that is looked at, so no onset is given. But it falls under 1 higher up. Counting only energies below 5 eV, it stays there longest from 4.74 eV, and that stretch lasts up to 19 eV, as far as is looked. A clear window, in which it stays under 1 just above the plasmon, is looked for only where the plasmon lies under 5 eV.", "At 633 nm, by axis, ε is −38 + 13i at 12° from a, −38 + 9.2i along b and −32 + 22i at 37° from c. Depending on the polarisation, the reflectance runs from 83 to 93%, a contrast of 10 points.", "The absorption of a small sphere of it in water has no strong, clear peak between 0.5 and 5 eV, but rises to 113 μm² per μm³ by 5 eV. The sphere's plasmon needs ε₁ near −3.5 and a small ε₂.", "The remaining notes are on the crystal's structure and ground state.", "Another structure of this formula, one built by analogy with a form of Mg₂In, in space group P-62m, lies 26 meV per atom below the crystal."]}, "run_times": {"this_property": ["r²SCAN single point with independent-particle optics (6 atoms, 525 k-points, 61 bands, k·p interpolation between the k-points): 76 s on 4 vCPUs (AMD EPYC)."]}}